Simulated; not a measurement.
{"formula": "Ba5P2O2", "space_group": "Ima2", "property": "Seebeck coefficient against doping and temperature", "of": {"carriers": "electrons"}, "method": {"name": "Boltzmann equation at a constant relaxation time, on r²SCAN's bands with spin–orbit coupling and without rVV10", "program": "The DFT code and BoltzTraP2 26.3.1", "known_error": "In our only tests with gaps over 1 eV in r²SCAN, on three oxides and TiCoSb, whose gaps reach 2.2 eV, it fell short of all 14 measured coefficients, typically by a third. Our checks add no k-points between the lines that a note describes, so a value can occasionally be off by several times what they show, above all where many bands cross near an edge, as in a supercell."}, "notes": ["Each mass is that of one parabolic band with as many electrons and the same conductivity or Seebeck coefficient.", "The values without an axis are for grains of all orientations side by side.", "While one sign of carrier conducts, the coefficient depends on how the relaxation time changes with energy, and not on its length. The second set of values has scattering in proportion to the density of states, which in doped crystals missed measurements by more, nearly always falling short, and sometimes had the wrong sign.", "Doping only moves the Fermi level in the static crystal's bands, which is crude at 10²¹ per cm³. Phonon drag and polarons are left out, and whether the crystal can be so doped or so heated isn't calculated.", "The remaining notes are on the crystal's structure and ground state.", "The gap in r²SCAN+rVV10 is typically 20 to 30% too narrow, by our tests."], "structure": {"cell": {"a": 20.496, "b": 7.504, "c": 7.192}, "sites": [["Ba", "4b", 0.25, 0.1206, 0], ["Ba", "8c", 0.0138, 0.2443, 0.1445], ["Ba", "8c", 0.1409, 0.5624, 0.9267], ["P", "8c", 0.1085, 0.5199, 0.3866], ["O", "4a", 0, 0, 0.4008], ["O", "4b", 0.25, 0.0676, 0.3553]], "relaxed_in": "r²SCAN+rVV10", "starting_structure": "a calculated one from the Alexandria database"}, "values": {"net_doping_per_cm3": [1e+18, 1e+19, 1e+20, 1e+21], "seebeck_coefficient_microvolt_per_K": {"300 K": [-382, -196, -71, -39], "600 K": [-498, -306, -151, -72], "900 K": [-590, -394, -220, -104]}, "seebeck_coefficient_with_scattering_by_density_of_states_microvolt_per_K": {"300 K": [-323, -139, -17, 3], "600 K": [-416, -222, -55, 17], "900 K": [-484, -287, -106, 10]}, "seebeck_coefficient_by_axis_microvolt_per_K": {"a": {"300 K": [-385, -198, -65, -17], "600 K": [-486, -292, -125, -40], "900 K": [-559, -363, -183, -73]}, "b": {"300 K": [-377, -191, -77, -50], "600 K": [-508, -317, -175, -82], "900 K": [-614, -419, -246, -111]}, "c": {"300 K": [-382, -196, -76, -43], "600 K": [-509, -317, -169, -84], "900 K": [-611, -416, -243, -118]}}, "conductivity_over_relaxation_time_1e18_per_ohm_m_s": {"300 K": [0.062, 0.59, 4.5, 24], "600 K": [0.049, 0.47, 3.9, 22], "900 K": [0.036, 0.35, 3.1, 19]}, "conductivity_over_relaxation_time_by_axis_1e18_per_ohm_m_s": {"a": {"300 K": [0.088, 0.85, 6.5, 18], "600 K": [0.068, 0.66, 5.1, 16], "900 K": [0.045, 0.44, 3.7, 15]}, "b": {"300 K": [0.044, 0.42, 3.0, 27], "600 K": [0.035, 0.34, 2.9, 23], "900 K": [0.028, 0.28, 2.5, 19]}, "c": {"300 K": [0.053, 0.51, 3.9, 29], "600 K": [0.043, 0.42, 3.6, 26], "900 K": [0.034, 0.34, 3.1, 22]}}, "undoped_seebeck_coefficient_microvolt_per_K": {"900 K": -571}, "undoped_seebeck_coefficient_with_scattering_by_density_of_states_microvolt_per_K": {"900 K": -797}, "undoped_seebeck_coefficient_by_axis_microvolt_per_K": {"a": {"900 K": -583}, "b": {"900 K": -684}, "c": {"900 K": -477}}, "undoped_conductivity_over_relaxation_time_1e18_per_ohm_m_s": {"900 K": 0.00085}, "undoped_conductivity_over_relaxation_time_by_axis_1e18_per_ohm_m_s": {"a": {"900 K": 0.0011}, "b": {"900 K": 0.00063}, "c": {"900 K": 0.00088}}, "undoped_carriers_of_each_sign_per_cm3": {"900 K": 2e+16}, "fermi_level_above_the_conduction_band_bottom_eV": {"300 K": [-0.05, 0.02, 0.15, 0.37], "600 K": [-0.17, -0.04, 0.11, 0.34], "900 K": [-0.32, -0.14, 0.05, 0.31]}, "conductivity_mass_in_electron_masses": {"300 K": [0.46, 0.48, 0.63, 1.2], "600 K": [0.58, 0.6, 0.73, 1.3], "900 K": [0.79, 0.8, 0.91, 1.5]}, "seebeck_mass_in_electron_masses": {"300 K": [0.42, 0.43, 0.52, 1.3], "600 K": [0.52, 0.53, 0.66, 1.2], "900 K": [0.7, 0.72, 0.82, 1.3]}, "highest_power_factor_over_relaxation_time_1e10_W_per_m_K2_s": {"300 K": 4.6, "600 K": 13, "900 K": 21}, "doping_at_that_power_factor_per_cm3": {"300 K": 6e+20, "600 K": 6e+20, "900 K": 6e+20}, "seebeck_coefficient_at_that_power_factor_microvolt_per_K": {"300 K": -53, "600 K": -93, "900 K": -126}, "with_a_coefficient_of_at_least_100_microvolt_per_K": {"highest_power_factor_over_relaxation_time_1e10_W_per_m_K2_s": {"300 K": 2.5, "600 K": 12}, "doping_at_that_power_factor_per_cm3": {"300 K": 3e+19, "600 K": 4e+20}, "seebeck_coefficient_at_that_power_factor_microvolt_per_K": {"300 K": -131, "600 K": -100}}, "gap_of_these_bands_eV": 1.48}, "ground_state": {"method": "r²SCAN+rVV10", "program": "dft", "energy_above_hull_meV_per_atom": 20, "magnetic_order": "none"}, "notes_on_the_results": {"notes": ["The bands have a gap of 1.48 eV, against a gap of 1.49 eV without spin–orbit coupling.", "Within 0.3 eV of their bottom, the conduction bands have minima at Γ (one valley) and at Γ (one valley, 0.23 eV higher).", "The sums count the calculated bands' states within 1.2 eV of the band edges, with BoltzTraP2's limit on the Fermi function's argument (fd._FD_XMAX) set to 60. For the second set, our script finds the mean squared velocity at each energy in bins of 0.005 meV, on up to eight randomly shifted k-meshes.", "BoltzTraP2 interpolated the bands from 488 k-points that symmetry leaves distinct, and misses further points near the edges by about 1 meV. The crystal's lattice planes lie up to 10.2 Å apart, so each k-point near a band edge was put on a line of 16 across the zone, at right angles to those planes. As a check, the sums were repeated with lines of half as many, and with a Fourier series that is smoother from one line to the next, each time with other random shifts. That changes the given tables of Seebeck coefficients and conductivities by 2% or less, with a coefficient's size taken as at least 86 μV/K and at most 500.", "The undoped values hang on the gap, and the coefficient above all on the assumption that electrons and holes have the same relaxation time. At 900 K they hold only for a perfect crystal, since a real one's defects can outnumber so few carriers. At 300 and 600 K so few carriers cross the gap that they aren't given.", "The highest power factor is sought among the dopings of 10¹⁷ to 10²¹ per cm³ that give the coefficient the carriers' own sign, and leave the Fermi level within 0.5 eV of the gap. At 300 and 600 K its coefficient is under 100 μV/K in size, so the carriers' own conduction of heat would leave a poor thermoelectric."]}, "run_times": {"this_property": ["r²SCAN single point, 2 runs (18 atoms): 23 s (24 k-points) and 48 s (72 k-points) on 4 vCPUs (AMD EPYC).", "r²SCAN single point with band energies, 3 runs (18 atoms, 24 k-points): from 12 s (bands at 27 k-points) to 18 s (bands at 46 k-points) on 16 vCPUs (AMD EPYC), summing to 43 s.", "r²SCAN+SOC single point with band energies, 3 runs (18 atoms, 24 k-points): from 22 s (bands at 21 k-points) to 5.4 min (bands at 105 k-points) on 16 vCPUs, summing to 7.1 min.", "r²SCAN+SOC single point with band energies, 2 runs (18 atoms, 24 k-points): 3.5 min (bands at 183 k-points) and 7.3 min (bands at 184 k-points) on 16 vCPUs (Intel Xeon).", "BoltzTraP2, band interpolation and Boltzmann transport, 3 runs (18 atoms, 40 bands): from 20 s (267 irreducible k-points) to 35 s (488 irreducible k-points) on 4 vCPUs, summing to 77 s.", "BoltzTraP2, band interpolation and search for valleys (18 atoms, 40 bands, 127 irreducible k-points): 3 s on 4 vCPUs (AMD EPYC).", "Together these used 5.1 vCPU-hours."]}}